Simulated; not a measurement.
{"title": "On fluorinated monoclinic HfO₂(-111), with 18.3 F per nm², AlCl₃ hands one Cl to one Hf atom, and leaves with one of the surface's halogen atoms", "sort": "barrier of a ligand exchange", "process": "A model of a step in thermal atomic layer etching. Materials and reagents are varied systematically, so this pair needn't be a known or workable etch.", "equation": "F* + AlCl₃ → Cl* + AlFCl₂", "notation": "A star marks what is bound to the surface. Each gas is the one written molecule, though some would condense or form dimers, as those of Al and Ga do strongly.", "surface": "fluorinated monoclinic HfO₂(-111), with 18.3 F per nm². The reacting atom is one of the top Hf atoms, chosen for its bonds to F. It starts with 5 F and 3 O as neighbours, of which 1 F is terminal. Only paths that hand the ligand to that atom were searched.", "series": [{"series": "On fluorides and fluorinated surfaces, AlCl₃ hands one Cl to a metal atom, and leaves with one of the surface's halogen atoms", "what_changes": "the surface", "here": "fluorinated monoclinic HfO₂(-111), with 18.3 F per nm²"}, {"series": "On fluorinated monoclinic HfO₂(-111), with 18.3 F per nm², a reagent hands one Cl to one Hf atom, and leaves with one of the surface's halogen atoms", "what_changes": "the reagent", "here": "AlCl₃"}, {"series": "On fluorinated monoclinic HfO₂(-111), with 18.3 F per nm², MCl₃ hands one Cl to one Hf atom, and leaves with one of the surface's halogen atoms", "what_changes": "the central atom M", "here": "Al"}, {"series": "On fluorinated monoclinic HfO₂(-111), with 18.3 F per nm², a compound of Al hands one Cl to one Hf atom, and leaves with one of the surface's halogen atoms", "what_changes": "the ligands that stay", "here": "AlCl₃"}, {"series": "On fluorinated monoclinic HfO₂(-111), with 18.3 F per nm², AlL₃ hands one L to one Hf atom, and leaves with one of the surface's halogen atoms", "what_changes": "the ligand L", "here": "Cl"}], "method": {"slab": "The slab was cut from the bulk crystal, with 3 trilayers, of which the lowest is held. Some of the top layer's O were each exchanged for two F, at places that were sought with the learned potential PET-MAD and ranked in r²SCAN+rVV10. That layer is an oxyfluoride, with about a quarter of the F below the surface. Its back has the same ending, which is held too. For this record DFT relaxed all but the 48 held atoms of the slab's 132 (Hf₃₆O₄₈F₄₈), in a periodic cell of 11.87 by 12.09 Å at 114° (1.31 nm²) that is 27.5 Å high.", "dft": "Plane-wave PAW DFT, with a cutoff of 570 eV (around which the plane waves fade out), the Γ point alone, Gaussian smearing of 0.02 eV and a dipole correction. Each gas is one molecule in a box, at the same cutoff. Structures were converged on r²SCAN+rVV10's own forces, to 0.03 eV/Å unless a doubt says otherwise, by our optimiser, in which a learned potential only chooses the next point. Each energy is then a single point with a search for lower electronic states, magnetic ones included. The values in HSE06-D3(BJ), rev-vdW-DF2, RPBE and ωB97M-V are such single points on r²SCAN+rVV10's structures, and not those methods' own minima or saddles. RPBE has no dispersion term, so can put a state that dispersion binds, as it does a large adsorbed molecule, far too high.", "search": "Paths were searched with the potential PET-MAD (PET-MAD-S 1.6, learned from r²SCAN without spin), with D3(BJ) added. From 45 choices of reacting atoms it relaxed 230 poses with the bonds half made, tried to climb from 38 of them to saddles, and drove the bonds from 20 other starts, and found 43 paths, repeats included. The choices were of these sorts: Al goes to a terminal F of the same Hf atom; Al goes to a terminal F that isn't bonded to that Hf atom; Al goes to a bridging F of the same Hf atom; Al goes to a bridging F that isn't bonded to that Hf atom. 3 of the lowest paths were then tried in DFT. The record gives one that runs downhill from the gas if there is one, and otherwise the lowest, preferring those without side reactions. A lower path, or another reaction altogether, may exist. Any barrier between the gas and the path's start wasn't searched for in DFT. Where a path's products lie above its saddle, it was ranked mostly by their energy in the potential. The potential also searched for deeper bound states, from about 30 starts in which the ligand had already passed.", "zero_point_terms": "They are harmonic, from the vibrations of 7 atoms at and around the reacting bonds, with all the others held.", "warnings": "The optimiser's points go through the program's interface for dynamics, which can warn of a trajectory's energy whenever the search jumps to an unrelated structure. A real change of electronic state at a given structure shows against its single point, and is then listed as a doubt."}, "known_errors": ["This sort missed our check against the temperatures at which chlorosilanes begin to exchange Cl for F on fluoride powders, which tests only an order. Over 14 cases, the path's highest point over the free reagent in r²SCAN+rVV10 put 16 of 22 like pairs (73%) in the measured order, where the mark was 75% and chance gives 50%. No other reagent or sort of surface was tested. Si(CH₃)₄, which doesn't react, lay above SiCl₄ on 5 of the 5 fluorides that have both values, where the mark was 5 of 6. No single step's measured barrier was found.", "A search with twice the effort and another seed led DFT to a highest saddle or a product over 0.1 eV lower in 8 of 28 repeated cases (by up to 1.19 eV), and to another sort of outcome in 3. On bare oxides alone, it found a lower one in 4 of 7. A finer k-mesh changed 14 cases' energies by 0.003 eV on average (0.4% of their mean size), and by at most 0.01.", "Molecules and crystals passed our check of the changes between like cases, against measured or tabulated enthalpies, which include the vibrations that these energies lack. r²SCAN+rVV10's mean errors, with their shares of the enthalpies' mean size, were 0.17 eV (5%) for 19 sublimations of halides, 0.10 eV (9%) for 13 gaseous dimers and adducts, 0.31 eV (33%) for 9 gas reactions that each exchange two to four F for Cl (half of it from InF₃ alone) and 0.33 eV (35%) for 4 reactions that form gaseous acetylacetonates. In the first two groups its values mostly lie above the enthalpies. On r²SCAN+rVV10's structures the four shares were 4, 8, 50 and 52% in HSE06-D3(BJ); 11, 10, 39 and 46% in rev-vdW-DF2; 43, 42, 41 and 53% in RPBE; 4, 5, 35 and 24% in ωB97M-V.", "Energies are electronic ones, extrapolated to no smearing, with no zero-point, thermal or entropy terms and no spin–orbit coupling. They hold for this slab and coverage, and the slab's size wasn't varied for this case."], "doubts": ["Some of these results are doubtful; see the notes after them."], "reacting_bonds": {"site_and_mechanism": "Al goes to a bridging F of the same Hf atom", "bonds_to_form": ["Cl134–Hf112", "Al133–F119"], "bonds_to_break": ["Al133–Cl134"], "bonds_free_to_break_or_stay": ["F119–Hf112"]}, "outcome": "No saddle was found on this path. The atoms were dragged into the product's bonding, and fell out of it when they were let go. So as far as it was followed, this path needs only the rise to the products apart. The rest of the way to the gas wasn't calculated. Off this path, a larger rise is the leaving molecule's desorption (with any later settling of the surface), after the exchange, from the most strongly bound state that a separate search found.", "values": [{"quantity": "rise with no saddle", "definition": "The energy of the products apart less that of the adsorbed complex. r²SCAN+rVV10 found no saddle on the way. The other methods didn't test for one.", "eV": {"HSE06-D3(BJ)": 1.63, "rev-vdW-DF2": 1.28, "RPBE": 0.34, "ωB97M-V": 1.66}, "zero_point_term_to_add_eV": {"r²SCAN+rVV10": -0.04}}, {"quantity": "adsorption energy", "definition": "The energy of the adsorbed complex less that of the reactants apart. It's negative where the gas binds. That state is a chemically bound adduct, with Al133–F131 formed. Only places near the reacting sites were searched.", "eV": {"r²SCAN+rVV10": -1.42, "HSE06-D3(BJ)": -1.51, "rev-vdW-DF2": -1.09, "RPBE": -0.03, "ωB97M-V": -1.46}, "agreement": "The slab's 4 methods with dispersion agree on the sign, and span 0.42 eV, or 30% of r²SCAN+rVV10's value.", "zero_point_term_to_add_eV": {"r²SCAN+rVV10": 0.04}}, {"quantity": "reaction energy", "definition": "The energy of the products apart less that of the reactants apart. It's negative where the step releases energy. The surface after was relaxed from this path's end, and may not be in its lowest form.", "eV": {"r²SCAN+rVV10": 0.22, "HSE06-D3(BJ)": 0.12, "rev-vdW-DF2": 0.18, "RPBE": 0.31, "ωB97M-V": 0.2}, "agreement": "The slab's 4 methods with dispersion agree on the sign, and span 0.10 eV, or 45% of r²SCAN+rVV10's value. RPBE, without dispersion, has the same sign as r²SCAN+rVV10.", "zero_point_term_to_add_eV": {"r²SCAN+rVV10": 0.0}}, {"quantity": "energy of the deepest bound state that a separate search found", "definition": "From the reactants apart. The potential proposed it, and DFT relaxed it. The way into it wasn't calculated. In it the exchange is done, and the molecule that is to leave is still adsorbed. It has the bonds Hf104–F119 2.17, Hf112–Cl134 2.33, F119–Al133 1.76, F127–Al133 1.79, Al133–Cl135 2.07 and Al133–Cl136 2.07 Å.", "eV": {"r²SCAN+rVV10": -1.79, "HSE06-D3(BJ)": -1.89, "rev-vdW-DF2": -1.4, "RPBE": -0.15, "ωB97M-V": -1.81}, "agreement": "The slab's 4 methods with dispersion agree on the sign, and span 0.49 eV, or 27% of r²SCAN+rVV10's value. RPBE, without dispersion, has the same sign as r²SCAN+rVV10."}, {"quantity": "rise from that state", "definition": "The energy of the leaving gas and the surface after the step, less that state's. It is the leaving molecule's desorption (with any later settling of the surface), after the exchange, from the most strongly bound state that a separate search found. It matters only if the molecule reaches that state. The other values count from the path's own states.", "eV": {"r²SCAN+rVV10": 2.0, "HSE06-D3(BJ)": 2.01, "rev-vdW-DF2": 1.59, "RPBE": 0.47, "ωB97M-V": 2.01}, "agreement": "The slab's 4 methods with dispersion span 0.42 eV, or 21% of r²SCAN+rVV10's value."}], "notes": ["DFT also converged a saddle of a proposed path, at -0.58 eV from the reactants apart, which isn't on the path that is given."], "states": {"about": "All of these are r²SCAN+rVV10's, unless a key names another method. An atom's number is its place in the cell, and a bonded neighbour is any atom within about 1.3 times the sum of the covalent radii, which at a saddle can be a mere contact. Energies count from the surface before the step, with any arriving gas far away. A slab's gap and edges are those of the whole thin slab at its k-points, surface states and underside included, so they aren't the material's own. Where a molecule has no bound empty level, its LUMO is a state of its box. The dipole is the whole cell's, and is positive where its positive end is on top.", "in_order": [{"state": "the surface before the step", "is": "a minimum", "lengths_Å": {"F119–Hf112": 2.21}, "bonded_neighbours_Å": {"Hf112": "F131 1.89, F102 2.18, F119 2.21, F122 2.32, F116 2.42, O109 2.02, O89 2.15, O86 2.17", "F119": "Hf99 2.01, Hf112 2.21"}, "bader_charges_e": {"Hf112": 2.82, "F119": -0.73}, "gap_eV": {"r²SCAN+rVV10": 5.26, "HSE06-D3(BJ)": 6.45}, "band_edges_from_the_vacuum_eV": {"r²SCAN+rVV10": {"highest_filled": -9.73, "lowest_empty": -4.48}, "HSE06-D3(BJ)": {"highest_filled": -10.62, "lowest_empty": -4.17}}, "dipole_e_Å": 0.02}, {"state": "the arriving gas", "is": "a molecule of AlCl₃", "lengths_Å": {"Al133–Cl134": 2.07}, "bonded_neighbours_Å": {"Al133": "Cl135 2.07, Cl136 2.07, Cl134 2.07", "Cl134": "Al133 2.07"}, "bader_charges_e": {"Al133": 2.44, "Cl134": -0.81}, "homo_lumo_gap_eV": {"r²SCAN+rVV10": 6.51, "HSE06-D3(BJ)": 7.14}}, {"state": "the adsorbed complex", "is": "a minimum off the path, the lowest that was found with the gas whole, which may lie at another site", "energy_eV": -1.42, "lengths_Å": {"Al133–Cl134": 2.22, "Al133–F131": 1.8, "Cl134–Hf105": 2.78}, "bonded_neighbours_Å": {"Hf105": "O111 1.96, O84 2.05, O93 2.29, F126 2.05, F116 2.07, F96 2.13, F102 2.41, Cl134 2.78", "F131": "Al133 1.80, Hf112 2.08", "Al133": "F131 1.80, Cl136 2.08, Cl135 2.08, Cl134 2.22", "Cl134": "Al133 2.22, Hf105 2.78"}, "bader_charges_e": {"Hf105": 2.78, "F131": -0.83, "Al133": 2.5, "Cl134": -0.76, "sum over the atoms from the gas": 0.12}, "gap_eV": {"r²SCAN+rVV10": 3.49, "HSE06-D3(BJ)": 4.47}, "dipole_e_Å": -0.33, "other_bonds_since_the_reactants": "Hf105–Cl134 and F131–Al133 formed"}, {"state": "the path's start", "is": "a minimum", "energy_eV": -1.34, "lengths_Å": {"Cl134–Hf112": 2.67, "Al133–F119": 3.05, "Al133–Cl134": 2.25, "F119–Hf112": 2.22}, "other_bonds_since_the_reactants": "Hf103–F129, Hf108–F131 and F125–Al133 formed, and O81–Hf108, O90–Hf108, F96–Hf108 and Hf106–F125 parted"}, {"state": "the path's end", "is": "no minimum, but the point to which the atoms were dragged", "energy_eV": -0.61, "lengths_Å": {"Cl134–Hf112": 2.39, "Al133–F119": 1.84, "Al133–Cl134": 3.11, "F119–Hf112": 2.58}, "other_bonds_since_the_reactants": "Hf99–F131, Hf103–F129, Hf108–F131 and F125–Al133 formed, and O90–Hf108 and Hf106–F125 parted"}, {"state": "the surface after the step", "is": "a minimum", "lengths_Å": {"Cl134–Hf112": 2.35}, "bonded_neighbours_Å": {"Hf112": "O109 1.99, O89 2.15, O86 2.20, F102 2.17, F131 2.19, F116 2.39, F122 2.42, Cl134 2.35", "Cl134": "Hf112 2.35"}, "bader_charges_e": {"Hf112": 2.73, "Cl134": -0.58}, "gap_eV": {"r²SCAN+rVV10": 4.02, "HSE06-D3(BJ)": 5.01}, "band_edges_from_the_vacuum_eV": {"r²SCAN+rVV10": {"highest_filled": -8.67, "lowest_empty": -4.65}, "HSE06-D3(BJ)": {"highest_filled": -9.35, "lowest_empty": -4.34}}, "dipole_e_Å": -0.09, "other_bonds_since_the_reactants": "Hf99–F131 formed, and Hf106–F125 parted"}, {"state": "the leaving gas", "is": "a molecule of AlCl₂F", "lengths_Å": {"Al133–F119": 1.63}, "bonded_neighbours_Å": {"F119": "Al133 1.63", "Al133": "F119 1.63, Cl135 2.06, Cl136 2.06"}, "bader_charges_e": {"F119": -0.87, "Al133": 2.5}, "homo_lumo_gap_eV": {"r²SCAN+rVV10": 6.72, "HSE06-D3(BJ)": 7.36}}]}, "structures": {"about": "Positions in Å of the reacting groups and the atoms that hold them, with the vacuum along +z. The minima and saddles are r²SCAN+rVV10's. The slab is periodic in its plane, so two bonded atoms may be printed a cell apart.", "the path's start": "Hf99 1.48 1.63 14.10; Hf112 -1.30 3.28 15.01; F119 0.28 1.88 15.70; F125 -1.18 -0.24 16.54; Al133 -1.10 0.62 18.11; Cl134 -1.81 2.68 17.56; Cl135 -2.56 -0.24 19.30; Cl136 0.90 0.70 18.69", "the surface after the step": "Hf99 1.47 1.75 14.08; Hf112 -1.42 3.32 15.06; F125 -0.87 -0.56 16.27; Cl134 -1.24 3.73 17.36", "the deeper bound state": "O86 -0.25 2.62 13.33; O89 -3.01 3.68 13.60; F102 -0.11 4.91 14.33; Hf104 -1.75 -0.39 14.73; O109 -2.21 1.53 14.80; Hf112 -1.39 3.34 15.07; F116 -2.34 5.45 15.33; F119 -2.45 -0.10 16.76; F122 -3.60 3.35 15.87; F127 -4.62 0.99 16.32; F131 0.32 2.10 15.66; Al133 -3.82 0.32 17.78; Cl134 -1.08 3.81 17.33; Cl135 -4.66 -1.46 18.43; Cl136 -3.44 1.87 19.09"}, "notes_on_the_results": {"doubts": ["By the surface after the step, Hf106–F125 parted too. The equation doesn't show that, and the energies include it.", "The path was followed only to where the leaving halogen is still bonded to the surface, so a saddle may follow, and the rise may be larger."]}, "run_times": ["search for a molecule's low forms with the learned potential OrbMol-v2, 2 runs (4 atoms): 10 to 14 s each on 8 vCPUs (AMD EPYC).", "search for the step's paths with the learned potential PET-MAD and D3(BJ) (136 atoms): 6,856 s on 16 vCPUs (AMD EPYC).", "r²SCAN+rVV10 relaxation, with the learned potential PET-MAD choosing the steps, 13 runs (132 to 136 atoms): 49 to 1,274 s each on 16 vCPUs (AMD EPYC, Intel Xeon).", "r²SCAN+rVV10 single point, with a search for lower electronic states, 15 runs (132 to 136 atoms): 105 to 439 s each on 16 vCPUs (AMD EPYC, Intel Xeon, Intel Xeon 6975P-C).", "r²SCAN+rVV10 relaxation of a molecule in the DFT code, with the learned potential PET-MAD choosing the steps, 3 runs (4 atoms): 24 to 31 s each on 8 vCPUs (AMD EPYC, Intel Xeon).", "r²SCAN+rVV10 single point of a molecule in the DFT code, with a search for lower electronic states, 5 runs (4 atoms): 20 to 39 s each on 8 vCPUs (AMD EPYC, Intel Xeon).", "r²SCAN+rVV10 search for saddles and their ends in the DFT code, with the learned potential PET-MAD choosing the steps (136 atoms): 4,184 s on 16 vCPUs (Intel Xeon).", "rev-vdW-DF2 single point of a molecule in the DFT code, with a search for lower electronic states, 4 runs (4 atoms): 22 to 26 s each on 8 vCPUs (AMD EPYC, Intel Xeon).", "RPBE single point of a molecule in the DFT code, with a search for lower electronic states, 4 runs (4 atoms): 10 to 16 s each on 8 vCPUs (AMD EPYC).", "HSE06-D3(BJ) single point of a molecule in the DFT code, with a search for lower electronic states, 4 runs (4 atoms): 23 to 32 s each on 8 vCPUs (AMD EPYC, Intel Xeon).", "ωB97M-V single point of a molecule in the DFT code, with a search for lower electronic states, 4 runs (4 atoms): 42 to 57 s each on 8 vCPUs (AMD EPYC, Intel Xeon).", "rev-vdW-DF2 single point, with a search for lower electronic states, 4 runs (132 to 136 atoms): 56 to 93 s each on 16 vCPUs (AMD EPYC, Intel Xeon).", "RPBE single point, with a search for lower electronic states, 4 runs (132 to 136 atoms): 46 to 155 s each on 16 vCPUs (AMD EPYC, Intel Xeon).", "HSE06-D3(BJ) single point, with a search for lower electronic states, 2 runs (132 atoms): 24 to 28 s each on one H200.", "ωB97M-V single point, with a search for lower electronic states, 2 runs (132 atoms): 51 to 54 s each on one H200.", "rev-vdW-DF2 single points on 2 structures in the DFT code, with a search for lower electronic states (136 atoms): 163 s on 16 vCPUs (AMD EPYC).", "RPBE single points on 2 structures in the DFT code, with a search for lower electronic states (136 atoms): 245 s on 16 vCPUs (Intel Xeon).", "HSE06-D3(BJ) single points on 2 structures in the DFT code, with a search for lower electronic states (136 atoms): 1,411 s on 16 vCPUs (AMD EPYC).", "ωB97M-V single points on 2 structures in the DFT code, with a search for lower electronic states (136 atoms): 5,892 s on 16 vCPUs (Intel Xeon 6975P-C).", "r²SCAN+rVV10 force constants by finite differences in the DFT code, 3 runs (132 to 136 atoms): 297 to 764 s each on 16 vCPUs (AMD EPYC, Intel Xeon).", "r²SCAN+rVV10 force constants by finite differences in the DFT code, 2 runs (4 atoms): 109 to 134 s each on 8 vCPUs (AMD EPYC, Intel Xeon).", "search for bound states with the learned potential PET-MAD and D3(BJ) (136 atoms): 381 s on 16 vCPUs (Intel Xeon).", "HSE06-D3(BJ) single point, with a search for lower electronic states, 2 runs (132 to 136 atoms): 23 to 24 s each on one H100.", "ωB97M-V single point, with a search for lower electronic states, 2 runs (132 to 136 atoms): 61 to 62 s each on one H100.", "search for low forms with the learned potential PET-MAD and D3(BJ) (132 atoms): 1,632 s on 16 vCPUs (AMD EPYC).", "r²SCAN+rVV10 relaxation of a molecule in the DFT code, with the learned potential OrbMol-v2 choosing the steps, 2 runs (4 atoms): 14 to 15 s each on 16 vCPUs (AMD EPYC)."]}